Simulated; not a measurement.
{"formula": "MnSbS2Cl", "space_group": "C2/m", "property": "magnetic ground state among collinear orders", "method": {"name": "r²SCAN", "program": "dft", "known_error": "On insulators without a U in our tests, it told rightly whether a magnet has a net moment or is an antiferromagnet in 124 of 135, missed measured ordered moments by 0.4 μB on average, and gave an order to 9 of 22 that really have none. Its competing phases and elements may have used any of our builds. Put on one zero, their energies agreed within 0.13 meV per atom in nine of ten, but about one magnetic run in fifty ended in another state."}, "notes": ["The moments are spins alone, and a site's is that within a sphere whose radius is about 0.4 of its atom's shortest bond.", "A label such as Mn1 counts that element's sites, in the structure's order.", "The values with spin–orbit coupling rest on a further run, with no atom moved and the spins started along c. All the others leave it out."], "caution": "Some of these results are doubtful; see the notes after them.", "values": {"magnetic_order": "antiferromagnetic", "kind_of_order_is_decided_in_this_method": true, "net_moment_μB_per_formula_unit": 0.0, "site_moments_μB": {"Mn1": [4.28, -4.28], "Mn2": [4.4, -4.4]}, "with_spin_orbit": {"sizes_of_spin_moments_μB": {"Mn": {"from": 4.28, "to": 4.4}}}, "without_it_on_the_same_k_points": {"sizes_of_spin_moments_μB": {"Mn": {"from": 4.28, "to": 4.4}}}, "list_of_orders": [{"order": "the ground state's order (spins opposed in all of the Mn1–Mn1 pairs at 3.79 Å, all of the Mn2–Mn2 pairs at 3.79 Å, all of the Mn1–Mn2 pairs at 4.77 Å and half of the Mn1–Mn1 pairs at 6.56 Å)", "energy_meV_per_magnetic_atom": -26}, {"order": "spins opposed in none of the Mn1–Mn1 pairs at 3.79 Å, none of the Mn2–Mn2 pairs at 3.79 Å, all of the Mn1–Mn2 pairs at 4.77 Å and none of the Mn1–Mn1 pairs at 6.56 Å", "energy_meV_per_magnetic_atom": -26}, {"order": "spins opposed in none of the Mn1–Mn1 pairs at 3.79 Å, none of the Mn2–Mn2 pairs at 3.79 Å, all of the Mn1–Mn2 pairs at 4.77 Å and all of the Mn1–Mn1 pairs at 6.56 Å", "energy_meV_per_magnetic_atom": -24}, {"order": "parallel spins", "energy_meV_per_magnetic_atom": 0}]}, "structure": {"cell": {"a": 12.522, "b": 3.794, "c": 9.491, "beta": 90.35}, "sites": [["Mn", "2a", 0, 0, 0], ["Mn", "2c", 0, 0, 0.5], ["Sb", "4i", 0.2888, 0, 0.1945], ["S", "4i", 0.0746, 0, 0.7552], ["S", "4i", 0.3613, 0, 0.9511], ["Cl", "4i", 0.3743, 0, 0.5637]], "relaxed_in": "r²SCAN", "starting_structure": "a calculated one from the Open Quantum Materials Database"}, "ground_state": {"method": "r²SCAN", "program": "dft", "energy_above_hull_meV_per_atom": 0}, "notes_on_the_results": {"notes": ["By their coarse meshes of k-points, the list's energies can be several meV off.", "Spins are opposed in all of the Mn1–Mn1 pairs at 3.79 Å and in all of the Mn2–Mn2 pairs at 3.79 Å.", "This is the lowest state found from 12 collinear starts. The list's distances and energies, per Mn, are from rougher runs with fewer k-points, on the structure relaxed from parallel spins. With the two compared states relaxed and with the full k-points, this state lies 25 meV per Mn below parallel spins. The list leaves out further states, from −17.9 up.", "Without a U, the gap in r²SCAN of a compound with moments on an open d shell can be several times too narrow."]}}